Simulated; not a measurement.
{"formula": "Sr3BiN", "space_group": "Pm-3m", "property": "large polarons", "method": {"name": "r²SCAN+rVV10, by Fröhlich's model and Feynman's solution of it, from the band masses, the Born charges and the vibrations at Γ, with the response to a field in r²SCAN", "program": "dft", "known_error": "In our tests on six simple semiconductors and halides, the electrons' coupling lay within 20% of the value that follows from measurements in five (listed by Devreese, arXiv:cond-mat/0004497) and was half of it in CuCl (whose measured phonon we took from memory), and holes, edges of d or f bands and compounds of Pb, Bi or Po weren't tested."}, "notes": ["Spin–orbit coupling is left out. Where the edge is made of the p, d or f levels of Bi, it can change a mass severalfold, and the other values change with the mass.", "Masses are in electron masses, at the polar phonons' energy from each band edge, and α is the Fröhlich coupling. The model leaves out short-range forces, which can trap a carrier whatever its α.", "The remaining notes are on the crystal's structure and ground state.", "The ground state's two gaps alone don't show whether spin–orbit coupling has inverted the bands.", "Without spin–orbit coupling, the gap in r²SCAN+rVV10 of a compound of Pb, Bi or Po can be far wider than the real one, as it is in PbTe and Bi₂Te₃.", "With spin–orbit coupling a gap in r²SCAN+rVV10 is usually too narrow, unless the bands are inverted, so it needn't be nearer the real one than the gap without."], "caution": "Some of these results are doubtful; see the notes after them.", "values": {"electron_frohlich_coupling": 0.786, "electron_polaron_binding_meV": 25, "electron_polaron_mass_m_e": 0.29, "hole_frohlich_coupling": 0.838, "hole_polaron_binding_meV": 27, "hole_polaron_mass_m_e": 0.4, "mean_longitudinal_polar_phonon_meV": 31}, "structure": {"cell": {"a": 5.199}, "sites": [["Sr", "3c", 0, 0.5, 0.5], ["Bi", "1a", 0, 0, 0], ["N", "1b", 0.5, 0.5, 0.5]], "relaxed_in": "r²SCAN+rVV10", "starting_structure": "a calculated one from the Materials Project"}, "ground_state": {"method": "r²SCAN+rVV10", "program": "dft", "energy_above_hull_meV_per_atom": 0, "magnetic_order": "none"}, "notes_on_the_results": {"notes": ["ε∞ is 9.27 and ε₀ is 27.9, and 1/ε∞ − 1/ε₀, as a mean over directions, is 0.0720. The longitudinal polar modes that screen most lie between 11 and 43 meV. One mean stands for them only roughly.", "Electrons, at Γ: the conductivity mass is 0.25, and α uses ⟨√m⟩² = 0.25, over 2 bands. Summed over the polar modes, α is 0.79, and with a mean phonon of 31 meV the length √(ħ/2mω) is 21.9 Å. The polaron is bound by 24.9 meV, and its mass is 0.29. By direction and band, the masses run from about 0.13 to 0.62 or more, so one mass stands for them only roughly.", "Holes, at Γ: the conductivity mass is 0.34, and α uses ⟨√m⟩² = 0.29, over 3 bands. Summed over the polar modes, α is 0.84, and with a mean phonon of 31 meV the length √(ħ/2mω) is 20.6 Å. The polaron is bound by 26.5 meV, and its mass is 0.40. By direction and band, the masses run from about 0.10 to 0.46 or more, so one mass stands for them only roughly.", "With so narrow a calculated gap, ε∞ and a light band's mass can be far off, and the polarons' values with them.", "Spin–orbit coupling may invert the bands, and these values, which leave it out, could then be far off.", "The remaining notes are on the crystal's structure and ground state.", "Learned potentials relaxed some other structures of this formula and put them higher, and DFT didn't calculate them, so one may still be lower."]}, "run_times": {"this_property": ["r²SCAN+rVV10 finite-difference Γ-point phonons with their ground state (5 atoms, 256 k-points): 32 s on 16 vCPUs (AMD EPYC).", "r²SCAN DFPT permittivity and Born charges with their ground state (5 atoms, 256 k-points, 1,960-point k-mesh for the field's response in a reduced basis): 5.4 min on 4 vCPUs (AMD EPYC).", "r²SCAN+rVV10 single point with band energies (5 atoms, 256 k-points, bands at 49 k-points): 5 s on 4 vCPUs (AMD EPYC).", "Together these used 30 vCPU-minutes."]}}